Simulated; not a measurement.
{"formula": "HfSiO4", "space_group": "I4_1/amd", "property": "point defect", "of": {"defect": "Zr on Si's site"}, "method": {"name": "r²SCAN supercell at one k-point, searched from several starting structures in PBEsol, corrected for its size, and set against HSE06's band edges, with the energies of the states that are stable or nearly so from a larger supercell of 252 atoms", "program": "VASP 6.6.1, with our DFT code for the band edges and the permittivity, and pydefect 0.10.1 for the correction", "known_error": "Twenty-nine levels of Ti to Cu, nearly all in tetrahedral semiconductors, were 0.2 eV from measured ones on average, but both in gaps of over 3.5 eV were 0.8 too high; formation energies were 0.5 eV off for Schottky and Frenkel pairs, nearly all in halides, and a like calculation of neutral oxygen vacancies was 0.8 eV off; those tests had no larger supercell and no 4d or 5d guest."}, "notes": ["The remaining notes are on the crystal's structure and ground state.", "The gap in r²SCAN is typically 20 to 30% too narrow, by our tests."], "caution": "Some of these results are doubtful; see the notes after them.", "structure": {"origin_choice": 2, "cell": {"a": 6.582, "c": 5.971}, "sites": [["Hf", "4a", 0, 0.75, 0.125], ["Si", "4b", 0, 0.25, 0.375], ["O", "16h", 0, 0.0654, 0.1949]], "relaxed_in": "r²SCAN", "starting_structure": "a measured one from the Crystallography Open Database"}, "values": {"host_band_gap_eV": 7.24, "stable_charges": null, "transition_levels": [{"charges": "+3/+2", "above_valence_band_eV": null, "below_conduction_band_eV": null}, {"charges": "+2/0", "above_valence_band_eV": null, "below_conduction_band_eV": null}, {"charges": "0/-2", "above_valence_band_eV": 6.49, "below_conduction_band_eV": 0.76}, {"charges": "-2/-3", "above_valence_band_eV": 6.93, "below_conduction_band_eV": 0.31}, {"charges": "-3/-4", "above_valence_band_eV": 7.21, "below_conduction_band_eV": 0.04}], "formation_energy_with_fermi_level_at_valence_band_top_eV": {"+4": 1.4, "+3": 1.0, "+2": null, "0": 2.98, "-1": 9.56, "-2": 15.95, "-3": 22.88, "-4": 30.09}, "formation_energy_with_fermi_level_in_mid_gap_eV": 2.98, "growth_for_these_energies": {"favours_the_defect": "most", "chemical_potentials_from_elements_at_0_K_eV": {"Zr": -1.93, "Si": 0.0}, "in_equilibrium_with": ["solid HfO₂ from the Materials Project", "solid ZrSiO₄ from the Materials Project"]}, "unpaired_electrons": {"+3": 1, "+2": 0, "0": 0, "-2": 0, "-3": 1, "-4": 0}}, "ground_state": {"method": "r²SCAN", "program": "our DFT code", "energy_above_hull_meV_per_atom": 0, "magnetic_order": "none"}, "notes_on_the_results": {"notes": ["Charges from +4 to −4 were calculated, in a supercell of 96 atoms whose images lie 11.1 Å apart. There, at one mean-value k-point, away from Γ, VASP relaxed 35 defect structures with PBEsol, and then, with r²SCAN, the best at each charge that the defect held. A relaxation stops, often at its first step in the second functional, once it is predicted to gain under 4 meV more in the first or 8 meV in the second, and that gain is counted. One that runs out of steps may have up to 50 meV left. The size correction (after Kumagai and Oba) uses a static permittivity of 11.6.", "Aligned by the mean electrostatic potential, HSE06's valence-band top lies 0.81 eV below r²SCAN's, and its conduction-band bottom 0.50 eV above r²SCAN's, whose gap is 5.94 eV with the supercell's settings. These values leave out spin–orbit coupling, which hardly changes the ground state's gap. Unless it is said below, a deep level stays put while those edges move, so its depth changes by that edge's shift.", "With r²SCAN, VASP also relaxed the states that are stable or nearly so in a larger supercell, of 252 atoms whose images lie 14.5 Å apart, and corrected them likewise. That changed their energies by −0.04 eV at +3, −0.11 eV at +2, −0.05 eV at 0, −0.04 eV at −1, −0.06 eV at −2, −0.06 eV at −3 and +0.10 eV at −4. The results include those changes, while the structures, the relaxation that follows a capture and any other state's energy are the first cell's. Counting from the valence-band top, the first cell alone gave (+3/0) at 0.66 eV; (0/−2) at 6.49 eV; (−2/−3) at 6.93 eV; (−3/−4) at 7.05 eV. Not all of that is settled. A still larger cell might move (−3/−4) by up to as much again, either way.", "The level (0/−2) takes more than one electron at once, but there the charge −1 lies 0.09 eV higher, so near that a negative U isn't shown.", "At a charge of 0, it has 4 O at 1.90 Å, where Si had 4 O at 1.62 Å. At a charge of −2, it has 4 O at 1.92 to 2.04 Å, where Si had 4 O at 1.62 Å, and lies 0.4 Å off the site. At a charge of −3, with one unpaired electron and 59% of the atoms' spin on one Zr, it has 4 O at 1.97 to 2.13 Å, where Si had 4 O at 1.62 Å, and lies 0.5 Å off the site, and 3 O atoms have moved 0.6 to 0.7 Å away from the defect's site. At a charge of +3, with one unpaired electron and 86% of the atoms' spin on two O, it has 6 O at 1.91 to 2.33 Å, where Si had 4 O at 1.62 Å (of which 1 O is now 2.34 Å away), and lies 1.4 Å off the site, and one O atom has moved 1.2 Å off its site, and two O have formed a bond of 1.36 Å. At a charge of −4, it has 4 O at 1.98 to 2.21 Å, where Si had 4 O at 1.62 Å, and lies 0.8 Å off the site, and 3 O atoms have moved 0.7 to 0.8 Å away from the defect's site.", "The following capture's numbers are only for information, and aren't settled, since the energy of one of its two charges isn't. At a charge of +3 the defect can capture an electron from the conduction-band bottom, which frees 6.10 eV. The atoms then move, by 3.5 amu^½ Å in mass-weighted distance, and give 1.37 eV to phonons, so the emission peaks at 4.73 eV. Of that relaxation, 0.33 eV is the correction for the cell's size, mostly for the ions' polarisation beyond it. The motion and its forces are only those within the cell. By the forces that set off that motion, the phonons' mean energy is 75 meV, and so the Huang–Rhys factor is 18. That makes the band 0.76 eV wide at half its height in the cold, and 0.80 eV at 300 K. The two states' parabolas cross 4.1 eV up, which is the classical barrier to capture without light. Any error in HSE06's gap passes into these energies. This capture is at the level (+3/+2), 1.14 eV above the valence-band top and 6.10 eV below the conduction-band bottom. That isn't among the levels above, since the state at a charge of +2 misses being stable by 0.48 eV where it comes nearest. In that state, it has 6 O at 1.93 to 2.34 Å, where Si had 4 O at 1.62 Å, and lies 1.1 Å off the site, and one O atom has moved 1.1 Å off its site, and two O have formed a bond of 1.48 Å.", "Where Zr has a partly filled d or f shell, its levels are less sure, since r²SCAN misplaces such a shell. That near the conduction-band bottom, and at so high a charge, (−3/−4) may not lie in the gap at all, given the error of the correction for the cell's size.", "The closed shell at a charge of +2 came out unstable beside a stable open one, from whose structure it wasn't started. So a lower form or spin of it may have been missed, and its energy and levels aren't settled.", "These numbers aren't settled, and are only for information. The charges that came out stable are +3, 0, −2, −3 and −4. With the Fermi level at the valence-band top, the formation energy came out at 2.14 eV at a charge of +2. Counted from the valence-band top, the runs put the level (+3/0) at 0.66 eV.", "With the Fermi level at the valence-band top, the formation energy is 2.73 eV at a charge of +1. By these runs that charge is never stable.", "O₂ is taken as no richer than at 1000 K and 1 bar, and all else is at 0 K. The supercell's shape and volume were held, and the strain around this Zr reaches its images, so the formation energies may be too high or too low.", "The size correction reaches 2.6 eV in the first supercell, so the energy at a charge of +4, +3 and −4 is less sure. The level (−2/−3) lies inside r²SCAN's own conduction band, and would leave the gap if it moved with that edge to HSE06's. The level (−3/−4) lies inside r²SCAN's own conduction band, and would leave the gap if it moved with that edge to HSE06's. By this method, but for the move of the conduction-band bottom to HSE06's, the last electron at a charge of −2, −3 and −4 is bound hardly more deeply, if at all, than one that traps itself in the perfect crystal, which gains 0.55 eV with its self-interaction avoided. So it may belong or pass to the host, and those charges may not be stable. Each charge's spin was chosen at a k-point that splits degenerate levels, and in PBEsol unless another came close there, so a higher one may be the true one. An electron that might trap itself beside it wasn't sought. Only the nearest neighbours are listed, so longer bonds may be left out. HSE06 often makes so wide a gap too narrow, by a few tenths of an eV or, in the widest, by over 2 eV, so levels may lie further from one edge or both than is given, and one just inside the true gap may be missed. The edges' error also passes into the formation energies of charged states, and of those with a shallow or localised carrier.", "This defect has no settled list of stable charges in r²SCAN, HSE06 or DD-RSH-CAM, so the functionals aren't compared on those, or on whether it has donor or acceptor levels. Of the levels that can be compared, (−3/−4) differs most: r²SCAN and DD-RSH-CAM put it 100% and 94% of the way up their gaps, and differ by 6% of the gap. Levels that aren't settled in r²SCAN, HSE06 or DD-RSH-CAM are left out of this comparison, and the functionals may differ more on those. These results aren't independent: each hybrid starts from r²SCAN's structures and spins and tries no other charge, and r²SCAN takes HSE06's band edges."]}, "run_times": {"this_property": ["Our DFT code, r²SCAN single point (12 atoms, 4×4×4 k-mesh): 4 s on 4 vCPUs (AMD EPYC 9R45).", "Our DFT code, HSE06 single point with band energies (12 atoms, 45 k-points, bands at 6 k-points): 41 s on 16 vCPUs (AMD EPYC).", "Our DFT code, r²SCAN single point with band energies (12 atoms, 192 k-points, bands at 4 k-points): 10 s on 4 vCPUs (AMD EPYC).", "Our DFT code, r²SCAN DFPT Γ-point phonons, permittivity and Born charges with their ground state (12 atoms, 4×4×4 k-mesh, further k-points of its own for the field's response): 31 s on 4 vCPUs (AMD EPYC 9R45).", "pydefect, finite-size charge corrections, 50 runs: 2 to 5 s each on 4 vCPUs, summing to 2.1 min.", "Its runs, timed or not, include those on the perfect crystal, and any on an element, but not those behind its hull of competing phases."]}}